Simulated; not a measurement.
{"formula": "Bi2Ta3S6", "space_group": "P6_3/mcm", "property": "phonon spectrum", "method": {"name": "harmonic phonons by finite displacements in r²SCAN", "program": "The DFT code for the forces and phonopy 4.13 for the interpolation, with our own scripts for the force constants and sums", "known_error": "In our tests on crystals that r²SCAN makes metals without moments, the entropy at 298 K was typically 2% from the measured one and at worst 13% too low (13 crystals), the highest optical frequency at Γ, without any longitudinal shift, typically 4% and at worst 14% (14), and the zone's boundary wasn't tested."}, "notes": ["The force constants are from frozen waves at 4 distinct wavevectors, on a superlattice that is at least 11 Å across. The softest waves were calculated again with more k-points.", "The electrons are smeared by 0.15 eV, which weakens any anomaly that comes from the Fermi surface.", "The sums over the modes are given whether or not the crystal survives to each temperature, and leave out anharmonicity, thermal expansion and the electrons' part.", "The k-points can move a metal's low modes far: in our tests a denser mesh raised one by half in one metal, and made a large imaginary one real in another.", "An instability that the Fermi surface causes between the calculated wavevectors could be missed, as could a weak one to a uniform strain.", "The Debye temperature is that of a Debye spectrum with the same mean frequency, and can lie far from the usual one, which rests on the sound waves.", "The dispersion's lines are in the reciprocal axes of the conventional cell, and run from Γ up to the wave that doubles the primitive cell. A point with * is interpolated, which is least sure for the lowest branches, and can make a real mode imaginary.", "The vibrations are calculated without spin–orbit coupling, which can shift them with such heavy atoms."], "caution": "Some of these results are doubtful; see the notes after them.", "structure": {"cell": {"a": 5.749, "c": 17.434}, "sites": [["Bi", "4d", "1/3", "2/3", 0], ["Ta", "6g", 0.3264, 0, 0.25], ["S", "4e", 0, 0, 0.1587], ["S", "8h", "1/3", "2/3", 0.1622]], "relaxed_in": "r²SCAN", "starting_structure": "a calculated one from the Materials Project"}, "values": {"has_imaginary_modes": false, "highest_frequency_cm-1": 399, "optical_frequencies_at_gamma_cm-1": [16, 16, 27, 27, 34, 34, 58, 66, 72, 73, 79, 96, 96, 96, 96, 122, 122, 126, 126, 137, 137, 137, 137, 147, 151, 151, 153, 262, 262, 262, 262, 306, 308, 313, 316, 316, 317, 317, 321, 321, 321, 321, 328, 328, 328, 328, 333, 333, 333, 333, 335, 335, 336, 336, 337, 369, 371, 376, 376, 384, 395, 396, 397], "frequencies_at_zone_boundary_cm-1": {"A": [10, 10, 10, 10, 31, 31, 31, 31, 40, 40, 70, 70, 77, 77, 96, 96, 96, 96, 125, 125, 125, 125, 137, 137, 137, 137, 149, 149, 152, 152, 262, 262, 262, 262, 309, 309, 317, 317, 317, 317, 319, 319, 321, 321, 321, 321, 328, 328, 328, 328, 333, 333, 333, 333, 336, 336, 336, 336, 370, 370, 389, 389, 389, 389, 396, 396], "M": [36, 36, 53, 56, 61, 66, 69, 70, 70, 70, 73, 75, 91, 96, 96, 98, 98, 101, 104, 105, 108, 109, 117, 117, 121, 122, 126, 127, 133, 134, 283, 284, 291, 291, 291, 292, 300, 300, 302, 303, 310, 310, 311, 312, 313, 313, 317, 321, 321, 321, 322, 330, 343, 343, 344, 345, 346, 347, 354, 356, 374, 374, 381, 382, 399, 399], "L": [36, 36, 59, 59, 60, 60, 69, 69, 70, 70, 73, 73, 93, 93, 98, 98, 103, 103, 103, 103, 106, 106, 117, 117, 122, 122, 127, 127, 134, 134, 283, 283, 291, 291, 292, 292, 300, 300, 303, 303, 310, 310, 312, 312, 313, 313, 321, 321, 321, 321, 323, 323, 343, 343, 346, 346, 348, 348, 349, 349, 374, 374, 393, 393, 393, 393]}, "dispersion_cm-1": {"(ζ, 0, 0)": {"ζ = 0": [0, 0, 0, 16, 16, 27, 27, 34, 34, 58, 66, 72, 73, 79, 96, 96, 96, 96, 122, 122, 126, 126, 137, 137, 137, 137, 147, 151, 151, 153, 262, 262, 262, 262, 306, 308, 313, 316, 316, 317, 317, 321, 321, 321, 321, 327, 327, 328, 328, 333, 333, 333, 333, 335, 335, 336, 336, 337, 369, 371, 375, 375, 384, 395, 396, 397], "ζ = 1/4*": [27, 28, 30, 48, 48, 57, 60, 62, 64, 71, 76, 80, 82, 82, 84, 85, 89, 89, 111, 112, 116, 117, 127, 129, 134, 135, 137, 140, 142, 144, 271, 271, 280, 280, 300, 300, 307, 308, 309, 309, 309, 310, 312, 317, 318, 318, 319, 320, 321, 332, 333, 335, 335, 339, 340, 342, 342, 343, 372, 373, 375, 378, 379, 380, 397, 398], "ζ = 1/2": [36, 36, 53, 56, 61, 66, 69, 70, 70, 70, 73, 75, 91, 96, 96, 98, 98, 101, 104, 105, 108, 109, 117, 117, 121, 122, 126, 127, 133, 134, 283, 284, 291, 291, 291, 292, 300, 300, 302, 303, 310, 310, 311, 312, 313, 313, 317, 321, 321, 321, 322, 330, 343, 343, 344, 345, 346, 347, 354, 356, 374, 374, 381, 382, 399, 399]}, "(ζ, ζ, 0)": {"ζ = 0": [0, 0, 0, 16, 16, 27, 27, 34, 34, 58, 66, 72, 73, 79, 96, 96, 96, 96, 122, 122, 126, 126, 137, 137, 137, 137, 147, 151, 151, 153, 262, 262, 262, 262, 306, 308, 313, 316, 316, 317, 317, 321, 321, 321, 321, 327, 327, 328, 328, 333, 333, 333, 333, 335, 335, 336, 336, 337, 369, 371, 375, 375, 384, 395, 396, 397], "ζ = 1/3*": [50, 50, 59, 59, 62, 62, 64, 64, 64, 64, 73, 75, 102, 103, 104, 105, 108, 108, 109, 109, 112, 112, 112, 114, 115, 115, 119, 119, 119, 119, 291, 291, 291, 291, 293, 293, 294, 294, 294, 294, 300, 300, 322, 323, 324, 324, 325, 325, 329, 330, 331, 331, 331, 331, 337, 337, 338, 339, 351, 351, 374, 375, 382, 382, 399, 399], "ζ = 1/2": [36, 36, 53, 56, 61, 66, 69, 70, 70, 70, 73, 75, 91, 96, 96, 98, 98, 101, 104, 105, 108, 109, 117, 117, 121, 122, 126, 127, 133, 134, 283, 284, 291, 291, 291, 292, 300, 300, 302, 303, 310, 310, 311, 312, 313, 313, 317, 321, 321, 321, 322, 330, 343, 343, 344, 345, 346, 347, 354, 356, 374, 374, 381, 382, 399, 399]}, "(0, 0, ζ)": {"ζ = 0": [0, 0, 0, 16, 16, 27, 27, 34, 34, 58, 66, 72, 73, 79, 96, 96, 96, 96, 122, 122, 126, 126, 137, 137, 137, 137, 147, 151, 151, 153, 262, 262, 262, 262, 306, 308, 313, 316, 316, 317, 317, 321, 321, 321, 321, 327, 327, 328, 328, 333, 333, 333, 333, 335, 335, 336, 336, 337, 369, 371, 375, 375, 384, 395, 396, 397], "ζ = 1/4*": [5, 5, 14, 14, 22, 28, 28, 33, 33, 53, 67, 72, 74, 79, 96, 96, 96, 96, 123, 123, 126, 126, 137, 137, 137, 137, 148, 150, 151, 153, 262, 262, 262, 262, 307, 311, 312, 317, 317, 317, 317, 321, 321, 321, 321, 328, 328, 328, 328, 331, 333, 333, 333, 333, 335, 335, 336, 336, 370, 371, 380, 380, 388, 393, 395, 398], "ζ = 1/2": [10, 10, 10, 10, 31, 31, 31, 31, 40, 40, 70, 70, 77, 77, 96, 96, 96, 96, 125, 125, 125, 125, 137, 137, 137, 137, 149, 149, 152, 152, 262, 262, 262, 262, 309, 309, 317, 317, 317, 317, 319, 319, 321, 321, 321, 321, 328, 328, 328, 328, 333, 333, 333, 333, 336, 336, 336, 336, 370, 370, 389, 389, 389, 389, 396, 396]}}, "density_of_states": {"bin_width_cm-1": 20, "percent_of_modes": [0, 3, 5, 10, 7, 10, 9, 1, 0, 0, 0, 0, 0, 2, 8, 14, 14, 5, 5, 6]}, "mean_frequency_cm-1": 221, "mean_frequency_by_element_cm-1": {"Bi": 64, "Ta": 145, "S": 311}, "debye_temperature_of_the_mean_frequency_K": 424, "widest_gap_cm-1": 109, "branch_groups": [{"branches": 30, "range_cm-1": [0, 153], "kinetic_energy_percent": {"Ta": 50, "Bi": 40}}, {"branches": 36, "range_cm-1": [262, 399], "kinetic_energy_percent": {"S": 92}}], "zero_point_energy_meV_per_atom": 41.1, "vibrational_free_energy_meV_per_atom": {"50 K": 40, "100 K": 36, "200 K": 19, "298 K": -8, "600 K": -131, "1000 K": -353}, "vibrational_entropy_J_per_K_mol_atoms": {"50 K": 4.3, "100 K": 10.8, "200 K": 22.1, "298 K": 30.4, "600 K": 46.8, "1000 K": 59.3}, "isochoric_heat_capacity_J_per_K_mol_atoms": {"50 K": 6.8, "100 K": 12.5, "200 K": 19.6, "298 K": 22.2, "600 K": 24.2, "1000 K": 24.7}, "isochoric_specific_heat_at_298_K_J_per_g_K": 0.212, "mean_on_site_force_constant_N_per_m": {"Bi": 57, "Ta": 300, "S": 192}, "rms_displacement_along_one_axis_at_298_K_Å": {"Bi": 0.112, "Ta": 0.068, "S": 0.076}, "rms_displacement_along_one_axis_at_0_K_Å": {"Bi": 0.038, "Ta": 0.029, "S": 0.044}, "rms_displacement_by_axis_at_298_K_Å": {"Bi": {"c": 0.099, "perpendicular to c": 0.118}, "Ta": {"c": 0.069, "perpendicular to c": 0.067}, "S": {"c": 0.075, "perpendicular to c": 0.076}}}, "ground_state": {"method": "r²SCAN", "program": "dft", "energy_above_hull_meV_per_atom": 0, "magnetic_order": "none"}, "notes_on_the_results": {"notes": ["Those differ slightly, which adds to the error of any difference between the runs, and can by itself fail a check.", "The zone's boundary is listed only where a wave doubles the cell. The softest mode there has 53% of its kinetic energy on Ta, 28% on Bi and 19% on S, and moves the atoms mostly perpendicular to c."]}, "run_times": {"this_property": ["r²SCAN single point, 36 runs: from 25 s (22 atoms, 576 k-points) to 13 min (44 atoms, 288 k-points) on 16 vCPUs (AMD EPYC), summing to 2.9 h.", "r²SCAN single point (44 atoms, 288 k-points): 12 min on 16 vCPUs (AMD EPYC).", "phonopy, phonon spectrum and thermal properties from given force constants (22 atoms): 2 s on 4 vCPUs (AMD EPYC).", "phonopy, phonon density of states from given force constants (22 atoms): 2 s on 4 vCPUs (AMD EPYC).", "phonopy, phonon dispersion from given force constants (22 atoms): 2 s on 4 vCPUs (AMD EPYC).", "Together these used 50 vCPU-hours."]}}